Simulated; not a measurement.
{"formula": "CaLa2FeO6", "space_group": "C2/m", "property": "band gap", "method": {"name": "HSE06, without phonons or spin–orbit coupling", "program": "dft", "known_error": "In our tests on 44 magnetic insulators of 3d metals, HSE06 missed the measured gap, mostly an edge of absorption, by 0.7 eV on average, and was usually too wide."}, "notes": ["Whether the gap is direct is judged in the zone of the magnetic cell, which is twice as large as the crystal's primitive cell and folds its bands.", "The remaining notes are on the crystal's structure and ground state.", "r²SCAN+U can choose the wrong magnetic order, or give one to a crystal that really has none."], "structure": {"cell": {"a": 9.909, "b": 5.538, "c": 5.704, "beta": 121.24}, "sites": [["Ca", "2a", 0, 0, 0], ["La", "4i", 0.2426, 0, 0.7312], ["Fe", "2d", 0, 0.5, 0.5], ["O", "4i", 0.2621, 0, 0.1514], ["O", "8j", 0.0621, 0.2654, 0.3408]], "relaxed_in": "r²SCAN+U (U = 2.5 eV on Fe)", "starting_structure": "a calculated one from the Materials Project"}, "values": {"band_gap_eV": 2.22, "gap_type": "indirect", "least_direct_gap_eV": 2.37, "sizes_of_the_largest_moments_within_atomic_spheres_μB": {"Fe": 3.3, "O": 0.12}}, "ground_state": {"method": "r²SCAN+U", "program": "dft", "energy_above_hull_meV_per_atom": 71, "band_gap_eV": 1.03, "magnetic_order": "antiferromagnetic"}, "notes_on_the_results": {"notes": ["The remaining notes are on the crystal's structure and ground state.", "The crystal's relaxation began in space group P-1 with 10 atoms in the primitive cell, and ended within 0.03 Å of the higher symmetry of space group C2/m."]}, "run_times": {"this_property": ["HSE06 single point with band energies (20 atoms, 24 k-points, bands at 5 k-points, spin-polarised): 38 s on 16 vCPUs (AMD EPYC)."]}}